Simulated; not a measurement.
{"formula": "HoNiGe2", "space_group": "Cmcm", "property": "surface energy and work function", "of": {"face": "(0 0 1)", "termination": "HoNiGe2, with HoNiGe2 at 2.05 Å beneath it as cut"}, "method": {"name": "r²SCAN on a slab", "program": "our DFT code", "known_error": "In our r²SCAN tests, work functions were 0.2 eV too low on average and up to 0.7 (37 faces of 16 crystals), and five elements' mean surface energies within 21% of measurement; compounds' are untested."}, "notes": ["The slab has no spin, so any moment that Ni would take up at the face is left out.", "The surface stress is rough: in our test on one face of a metal, it went from 0.8 to 1.9 N/m with the mesh and the thickness.", "The cut breaks 17.8 Ho–Ge (3.09 to 3.14 Å), 11.9 Ho–Ni (3.11 Å), 5.9 Ni–Ge (2.37 Å) and 3.0 Ge–Ge (2.47 Å) bonds per nm², for the two new faces together.", "The slab is bare and stoichiometric. A learned potential (PET-OMat) chose its cut and starting positions, from which r²SCAN relaxed it. A reconstruction may have been missed, and no other thickness was tried.", "The remaining notes are on the crystal's structure and ground state.", "Ho is calculated as trivalent, with its 4f electrons held in the core, so their moment and levels are left out. Its PAW file is pslibrary's, regenerated with an added f projector that was set by agreement with VASP."], "values": {"surface_energy_J_per_m2": 1.06, "work_function_eV": 4.15, "tensile_surface_stress_averaged_over_directions_N_per_m": 2.5, "outer_atoms_move_out_from_slab_middle_A": {"Ho": -0.18, "Ni": -0.06, "Ge": {"least": 0.06, "greatest": 0.17}}}, "structure": {"cell": {"a": 4.05, "b": 16.658, "c": 4.107}, "sites": [["Ho", "4c", 0, 0.1082, 0.25], ["Ni", "4c", 0, 0.322, 0.25], ["Ge", "4c", 0, 0.4585, 0.25], ["Ge", "4c", 0, 0.7489, 0.25]], "relaxed_in": "r²SCAN", "starting_structure": "a calculated one from the Materials Project", "slab": {"atoms": 24, "thickness_A": 12.3, "surface_cell": {"a": 4.05, "b": 8.57, "gamma": 103.7}}}, "ground_state": {"method": "r²SCAN", "program": "our DFT code", "energy_above_hull_meV_per_atom": 0, "magnetic_order_without_4f_moments": "none"}, "run_times": {"this_property": ["The learned potential PET-OMat, first guess at the structure, which DFT may not use (8 atoms): 7 s on 4 vCPUs (Intel Xeon).", "The learned potential PET-OMat, screening and relaxations of candidate slabs, 3 runs (at most 112 atoms): from 23 s (1 face) to 3.6 min (14 faces) on 16 vCPUs (AMD EPYC), summing to 4.3 min.", "Our DFT code, r²SCAN relaxation in a fixed cell, 2 runs (cell with vacuum, 5 steps): 25 s (16 atoms, 81 k-points) and 39 s (32 atoms, 28 k-points) on 16 vCPUs.", "Our DFT code, r²SCAN relaxation in a fixed cell (24 atoms, 45 k-points, cell with vacuum, 5 steps): 4.8 min on 4 vCPUs (Intel Xeon Platinum 8259CL).", "Our DFT code, r²SCAN single point, 3 runs: from 1.8 min (8 atoms, 1,568 k-points) to 8.7 min (32 atoms, 60 k-points, cell with vacuum) on 4 vCPUs, summing to 15 min.", "Our DFT code, r²SCAN single point (24 atoms, 98 k-points, cell with vacuum): 4 s on one H100 GPU.", "Our DFT code, r²SCAN single point, 2 runs: 26 s (16 atoms, 196 k-points, cell with vacuum) and 33 s (8 atoms, 1,568 k-points) on 16 vCPUs (Intel Xeon).", "Together these used 3.0 vCPU-hours and 4 s of an H100.", "These runs were for 3 cuts of its faces together."]}}